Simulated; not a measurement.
{"formula": "C7H6N4O4", "space_group": "P-1", "property": "orbital make-up of the electronic states", "method": {"name": "r²SCAN+rVV10, with Löwdin's projections of the states", "program": "our DFT code", "known_error": "In our tests on 61 crystals, our DFT code and VASP agreed within 0.05 eV on a centre and 1 point on a share nine times in ten, but another choice of orbitals often changes a share by 10 to 60% of itself, and typically moves a centre by 0.1 eV, or by 0.3 for an early metal's d and 0.7 for a metal's p."}, "notes": ["Our DFT code projects the states on free atoms' orbitals, made orthogonal by Löwdin's method, and our own script averages over energy, so counts and shares are approximate.", "A shell's centre is the mean energy of the middle 80% of its filled states, over all its element's atoms, and its marks are the means around their 10% and 90% points. Its count includes its share of the bonds, so a formally empty shell has one too.", "Energies are from the valence-band top, and states are counted down to −12 eV. A shell may have gaps between its marks, so its centre is a mean and needn't be a level. Weight in a distant band can pull a mark far out, and the centre too.", "The shares of the highest filled and the lowest empty state are means over any states that are degenerate with them. Those within 0.3 eV can differ, since a flatter band nearby can outweigh that state.", "The rest of the states lies in shells that aren't named, such as most elements' outer s, or in no orbital, as between the atoms."], "caution": "Some of these results are doubtful; see the notes after them.", "values": {"filled_shells": {"C 2p": {"electrons_per_atom": 2.7, "centre_eV": -5.49, "lower_mark_eV": -9.8, "upper_mark_eV": -1.7}, "H 1s": {"electrons_per_atom": 0.6, "centre_eV": -6.98, "lower_mark_eV": -10.7, "upper_mark_eV": -3.5}, "O 2p": {"electrons_per_atom": 4.4, "centre_eV": -4.13, "lower_mark_eV": -9.0, "upper_mark_eV": -1.8}, "N 2p": {"electrons_per_atom": 2.7, "centre_eV": -6.75, "lower_mark_eV": -9.8, "upper_mark_eV": -1.4}}, "shares_within_0.3_eV_of_the_valence_band_top_percent": {"C 2p": 51, "N 2p": 39, "O 2p": 8, "the rest": 1}, "shares_within_0.3_eV_of_the_conduction_band_bottom_percent": {"N 2p": 36, "O 2p": 35, "C 2p": 26, "the rest": 3}, "shares_of_the_highest_filled_state_percent": {"C 2p": 51, "N 2p": 41, "O 2p": 8, "the rest": 1}, "shares_of_the_lowest_empty_state_percent": {"N 2p": 41, "O 2p": 28, "C 2p": 28, "the rest": 3}}, "structure": {"cell": {"a": 4.508, "b": 9.301, "c": 9.624, "alpha": 89.48, "beta": 94.9, "gamma": 102.12}, "sites": [["C", "2i", 0.0124, 0.2438, 0.3834], ["C", "2i", 0.0271, 0.2464, 0.1345], ["C", "2i", 0.1095, 0.1845, 0.2635], ["C", "2i", 0.127, 0.6413, 0.8755], ["C", "2i", 0.1556, 0.6464, 0.6255], ["C", "2i", 0.2174, 0.588, 0.754], ["C", "2i", 0.2699, 0.0669, 0.2643], ["H", "2i", 0.0865, 0.2014, 0.0402], ["H", "2i", 0.1879, 0.5974, 0.9758], ["H", "2i", 0.2301, 0.6065, 0.5321], ["H", "2i", 0.3259, 0.0144, 0.3605], ["H", "2i", 0.4457, 0.1145, 0.9412], ["H", "2i", 0.4707, 0.1398, 0.7593], ["O", "2i", 0.0474, 0.763, 0.3812], ["O", "2i", 0.2781, 0.1215, 0.5453], ["O", "2i", 0.3702, 0.397, 0.8714], ["O", "2i", 0.5119, 0.4439, 0.663], ["N", "2i", 0.0845, 0.1974, 0.5244], ["N", "2i", 0.3468, 0.0225, 0.1464], ["N", "2i", 0.3779, 0.4688, 0.7631], ["N", "2i", 0.476, 0.9093, 0.1495]], "relaxed_in": "r²SCAN+rVV10", "starting_structure": "a measured one from the Crystallography Open Database"}, "ground_state": {"method": "r²SCAN+rVV10", "program": "our DFT code", "energy_above_hull_meV_per_atom": 545, "magnetic_order": "none"}, "notes_on_the_results": {"notes": ["What a shell has below the lowest energy that is counted, as in the 2s bands of N, O and F, is left out, so its count can be short. That limit may run through a band here, so the marks and centres of H 1s may depend on it.", "The remaining notes are on the crystal's structure and ground state.", "Its volume ends 9% smaller than in the measured structure from which it began. The calculation leaves out thermal and zero-point expansion.", "In our tests on crystals of molecules, so narrow a gap in r²SCAN+rVV10 was typically 25 to 40% narrower than HSE06's, which may itself be too narrow."]}, "run_times": {"this_property": ["Our DFT code, r²SCAN+rVV10 single point with density of states (42 atoms, 54 k-points, 468-point k-mesh for the density of states): 86 s on 16 vCPUs (AMD EPYC)."]}}